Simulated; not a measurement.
{"material": "amorphous Ge₄₇Se₄₀Te₁₃", "family": "selector and phase-change alloys", "design": {"base": "Ge", "second": "Te", "second_percent": 13, "third": "Se", "third_percent": 40, "fourth": null, "fourth_percent": 0}, "nominal_atomic_percent": {"Ge": 47.0, "Se": 40.0, "Te": 13.0}, "method": "One cell of this glass, which learned potentials quenched from the melt and DFT then relaxed. One cell's values scatter about the glass's. The melts were cooled under a load, which was chosen to bring six trial glasses near their measured densities. So fast a quench leaves more disorder than a real glass has, and the composition may really crystallise or unmix. VASP then calculated the cells in r²SCAN+rVV10 at one k-point, without spin. A cell counts as relaxed if no force is over 0.15 eV/Å. A learned potential proposes how the ions follow a strain or a field, and directions in which it slides are pinned. That can leave one cell's modulus a fifth too high. The moduli are Voigt's averages, an upper bound. Neighbours are counted within 0.4 Å of the sum of their covalent radii but not across four-membered rings, and their means are over the atoms. The mean bond length averages each kind of bond's median. The formation energy is from the elements' crystals and molecules, whose runs had their own cutoff and k-meshes, with no correction. The electrons' responses are plain r²SCAN's. The spectrum is of independent electrons on a finer mesh, with the empty bands raised by HSE06's shift. Tauc's line is fitted where α is 100,000 to 400,000 per cm. The index is at 1550 nm, from that spectrum alone. The index leaves out the defects' absorption, below the Tauc gap or under 0.25 eV in r²SCAN. A nearly gapless cell's index can be a fifth from the others'.", "check_against_measurements": {"summary": "Against measurements on chalcogenide films and glasses, this method's mean error, and its root-mean-square error in a change, were: density 3% low and 4% (32 cases, and 1 with no value); Young's modulus 14% low and 20% (32 cases); index 7% high and 11% (18 cases); dielectric constant κ 4% high and 24% (8 cases, and 2 with no value); Tauc gap 22% low and 29% (27 cases). Over amorphous materials of all sorts, they were 1% high and 2% for 50 bond lengths, and 1% high and 13% for 53 coordination numbers. Between like materials the Tauc gap did no better than predicting no change. There were too few cases to judge dielectric constant κ. No formation energy or thermal conductivity was compared.", "properties": {"density": {"bar": "met", "least_change_taken_as_resolved": "10%"}, "Young's modulus": {"bar": "missed, with an error in a change of 20%, against a bar of 13% and 44% for predicting no change", "least_change_taken_as_resolved": "22%"}, "refractive index": {"bar": "missed, with an error in a change of 11%, against a bar of 3.5% and 22% for predicting no change", "least_change_taken_as_resolved": "13%"}, "mean bond length": {"bar": "missed, with an error in a change of 2.7% among films, against a bar of 2% and 22% for predicting no change", "least_change_taken_as_resolved": "4%"}, "mean coordination number": {"bar": "missed, with an error in a change of 13% (15% among films), against a bar of 10% and 69% for predicting no change", "least_change_taken_as_resolved": "17%"}}, "failed": {"Tauc gap, between like materials": "an error in a change of 29%, against a bar of 9% and 24% for predicting no change"}}, "atoms_in_the_cell": {"Ge": 47, "Se": 40, "Te": 13}, "density_g_per_cm3": 4.985, "youngs_modulus_gpa": 29.36, "mean_coordination": 2.96, "mean_bond_length_angstrom": 2.545, "formation_energy_ev_per_atom": -0.096, "static_dielectric_constant": 19.934, "refractive_index": 3.612, "tauc_gap_ev": 0.781, "bulk_modulus_gpa": 21.873, "shear_modulus_gpa": 11.502, "electronic_dielectric_constant": 11.261, "hse06_gap_between_levels_at_gamma_ev": 0.967, "failures": [], "structure_from_the_learned_potential": {"cubic_cell_side_angstrom": 13.952, "positions_angstrom": {"Ge": [[11.975, 1.0, 4.521], [7.911, 1.544, 13.368], [10.318, 9.647, 7.612], [9.001, 8.317, 4.737], [5.727, 8.057, 3.283], [8.653, 4.179, 10.874], [7.51, 10.291, 5.584], [13.244, 4.156, 2.591], [6.209, 2.816, 6.956], [9.081, 11.293, 13.215], [3.681, 6.293, 9.773], [12.517, 8.283, 3.37], [13.1, 9.961, 5.086], [8.985, 1.857, 9.626], [1.416, 5.795, 13.669], [0.447, 5.31, 7.597], [3.861, 3.667, 6.702], [6.672, 12.539, 1.66], [11.596, 2.167, 8.614], [2.344, 0.916, 4.351], [11.672, 3.262, 13.289], [1.813, 3.264, 8.048], [13.879, 1.758, 7.501], [10.652, 11.661, 10.816], [11.136, 3.976, 5.738], [2.58, 12.316, 11.121], [4.971, 3.739, 0.034], [7.177, 7.962, 9.284], [6.602, 6.605, 6.819], [5.82, 12.731, 7.15], [13.895, 12.235, 2.013], [0.829, 4.655, 11.475], [1.113, 6.676, 5.49], [10.883, 12.896, 0.309], [1.319, 11.092, 0.154], [4.371, 9.804, 11.111], [5.251, 2.42, 3.419], [2.404, 8.749, 3.291], [9.151, 7.915, 12.238], [5.643, 5.816, 12.813], [11.705, 1.299, 0.936], [0.607, 0.78, 12.902], [4.811, 10.197, 13.743], [2.155, 12.46, 7.402], [6.625, 9.133, 1.22], [13.032, 11.939, 8.289], [4.928, 12.311, 3.535]], "Se": [[0.789, 11.454, 4.162], [6.443, 5.295, 10.644], [8.331, 10.742, 1.864], [7.021, 1.915, 4.88], [2.614, 13.278, 13.335], [5.677, 1.885, 12.654], [7.786, 4.509, 7.473], [13.522, 2.896, 5.309], [8.0, 10.32, 7.975], [4.718, 12.165, 10.217], [10.997, 13.165, 8.912], [3.226, 3.389, 4.374], [0.051, 13.561, 6.401], [7.464, 12.674, 5.169], [5.987, 12.294, 13.367], [7.519, 9.378, 11.36], [3.741, 0.202, 6.381], [4.055, 0.598, 2.417], [11.441, 9.548, 9.675], [10.361, 1.639, 6.393], [3.413, 10.79, 1.873], [4.133, 6.01, 6.815], [12.784, 3.155, 11.173], [10.247, 8.281, 2.681], [4.742, 8.596, 8.98], [9.088, 0.423, 11.651], [3.693, 7.039, 12.411], [0.076, 0.871, 1.561], [6.323, 3.925, 1.969], [12.827, 6.119, 4.345], [9.114, 3.724, 13.354], [10.969, 2.754, 2.759], [11.582, 11.964, 2.426], [3.897, 6.88, 2.449], [11.992, 4.725, 8.014], [7.393, 6.516, 4.251], [8.144, 0.556, 1.594], [10.16, 7.473, 6.638], [1.894, 10.061, 11.103], [11.145, 11.14, 5.893]], "Te": [[0.427, 8.858, 6.976], [1.013, 13.697, 9.635], [2.457, 3.406, 0.566], [10.261, 6.239, 10.59], [2.763, 3.169, 10.45], [0.298, 8.48, 1.471], [5.008, 9.484, 5.38], [11.0, 9.278, 13.368], [6.35, 1.009, 8.796], [12.899, 12.427, 12.537], [7.705, 6.826, 0.338], [0.764, 6.739, 9.789], [12.436, 5.522, 0.361]]}}, "structure_relaxed_by_dft": {"cubic_cell_side_angstrom": 13.996, "positions_angstrom": {"Ge": [[11.903, 1.02, 4.513], [7.645, 1.512, 13.442], [10.401, 9.715, 7.692], [9.094, 8.389, 4.782], [5.765, 8.068, 3.292], [8.517, 4.048, 11.101], [7.63, 10.369, 5.586], [13.286, 4.09, 2.441], [6.185, 2.863, 6.933], [9.187, 11.316, 13.361], [3.746, 6.377, 9.751], [12.572, 8.301, 3.406], [13.1, 9.987, 5.142], [8.932, 1.821, 9.728], [1.306, 5.838, 13.603], [0.524, 5.341, 7.559], [3.879, 3.758, 6.646], [6.606, 12.564, 1.677], [11.684, 2.285, 8.668], [2.321, 0.869, 4.406], [11.561, 3.244, 12.745], [1.873, 3.277, 8.024], [13.922, 1.798, 7.485], [10.748, 11.68, 10.894], [11.233, 4.036, 5.725], [2.647, 12.318, 11.165], [4.886, 3.773, 0.03], [7.267, 8.03, 9.261], [6.668, 6.655, 6.833], [5.93, 12.809, 7.194], [13.949, 12.212, 2.078], [1.078, 4.627, 11.406], [1.187, 6.714, 5.433], [10.9, 13.044, 0.429], [1.135, 11.13, 0.063], [4.521, 9.792, 11.125], [5.144, 2.422, 3.39], [2.425, 8.889, 3.37], [9.206, 7.903, 12.322], [5.64, 5.812, 12.8], [11.86, 1.418, 0.719], [0.655, 0.834, 13.11], [4.608, 10.153, 13.876], [2.235, 12.518, 7.505], [6.533, 9.157, 1.224], [13.236, 12.054, 8.477], [4.903, 12.354, 3.599]], "Se": [[0.804, 11.432, 4.237], [6.468, 5.35, 10.629], [8.262, 10.732, 1.912], [6.943, 1.981, 4.839], [2.617, 13.236, 13.408], [5.321, 1.68, 12.957], [7.764, 4.536, 7.475], [13.572, 2.85, 5.263], [8.06, 10.36, 8.01], [4.759, 12.225, 10.189], [11.166, 13.246, 9.053], [3.14, 3.377, 4.356], [0.082, 13.581, 6.51], [7.676, 12.74, 5.274], [5.918, 12.184, 13.443], [7.729, 9.471, 11.346], [3.786, 0.194, 6.417], [3.975, 0.588, 2.418], [11.516, 9.534, 9.743], [10.376, 1.723, 6.463], [3.382, 10.96, 2.043], [4.227, 6.099, 6.63], [13.393, 2.973, 11.08], [10.294, 8.295, 2.708], [4.836, 8.671, 8.925], [8.835, 0.368, 11.732], [3.697, 7.066, 12.338], [0.088, 0.749, 1.678], [6.182, 3.993, 2.021], [12.938, 6.105, 4.295], [8.473, 3.753, 13.515], [11.038, 2.744, 2.671], [11.64, 11.957, 2.457], [3.876, 6.982, 2.442], [12.12, 4.83, 7.986], [7.469, 6.576, 4.31], [8.066, 0.543, 1.61], [10.22, 7.532, 6.716], [1.976, 10.063, 11.084], [11.155, 11.182, 5.931]], "Te": [[0.397, 8.81, 6.999], [1.142, 13.823, 9.713], [2.354, 3.482, 0.56], [10.274, 6.002, 10.858], [3.077, 3.228, 10.332], [0.353, 8.473, 1.524], [5.113, 9.601, 5.339], [11.078, 9.261, 13.45], [6.285, 1.1, 8.841], [12.931, 12.489, 12.655], [7.676, 6.895, 0.34], [0.863, 6.776, 9.773], [12.528, 5.361, 0.152]]}}, "run_times": ["melt and quench on a learned NEP in LAMMPS, and an anneal on PET-MAD-S 1.6, 6 runs (100 atoms): 1,014 to 1,205 s each on 4 vCPUs (AMD EPYC).", "r²SCAN+rVV10 relaxation in VASP, 6 runs (100 atoms): 437 to 1,253 s each on 16 vCPUs (AMD EPYC, Intel Xeon).", "r²SCAN response to a field in VASP, 4 runs (100 atoms): 1,937 to 5,992 s each on 16 vCPUs (AMD EPYC, Intel Xeon).", "r²SCAN+rVV10 force constants in VASP, 4 runs (100 atoms): 386 to 781 s each on 16 vCPUs (AMD EPYC, Intel Xeon).", "r²SCAN+rVV10 elastic constants in VASP, 6 runs (100 atoms): 625 to 1,091 s each on 16 vCPUs (AMD EPYC, Intel Xeon).", "HSE06 levels in VASP, 4 runs (100 atoms): 124 to 209 s each on 16 vCPUs (AMD EPYC, Intel Xeon).", "r²SCAN optical spectrum in VASP, 4 runs (100 atoms): 389 to 542 s each on 16 vCPUs (AMD EPYC, Intel Xeon)."]}